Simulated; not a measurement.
{"formula": "C18H13Br2Cl", "space_group": "C2", "property": "orbital make-up of the electronic states", "method": {"name": "r²SCAN+rVV10, with Löwdin's projections of the states", "program": "our DFT code", "known_error": "In our tests on 61 crystals, our DFT code and VASP agreed within 0.05 eV on a centre and 1 point on a share nine times in ten, but another choice of orbitals often changes a share by 10 to 60% of itself, and typically moves a centre by 0.1 eV, or by 0.3 for an early metal's d and 0.7 for a metal's p."}, "notes": ["Our DFT code projects the states on free atoms' orbitals, made orthogonal by Löwdin's method, and our own script averages over energy, so counts and shares are approximate.", "A shell's centre is the mean energy of the middle 80% of its filled states, over all its element's atoms, and its marks are the means around their 10% and 90% points. Its count includes its share of the bonds, so a formally empty shell has one too.", "Energies are from the valence-band top, and states are counted down to −12 eV, or −17 for C 2p, Br 4p and Cl 3p. A shell may have gaps between its marks, so its centre is a mean and needn't be a level. Weight in a distant band can pull a mark far out, and the centre too.", "The shares of the highest filled and the lowest empty state are means over any states that are degenerate with them. Those within 0.3 eV can differ, since a flatter band nearby can outweigh that state.", "The rest of the states lies in shells that aren't named, such as most elements' outer s, or in no orbital, as between the atoms.", "These states are calculated without spin–orbit coupling, which would split Br 4p.", "The remaining notes are on the crystal's structure and ground state.", "In a crystal of molecules, the gap in r²SCAN+rVV10 was typically 35 to 45% narrower than by G₀W₀ in our tests."], "values": {"filled_shells": {"C 2p": {"electrons_per_atom": 3.1, "centre_eV": null, "lower_mark_eV": null, "upper_mark_eV": -1.2}, "H 1s": {"electrons_per_atom": 0.7, "centre_eV": -5.72, "lower_mark_eV": -9.5, "upper_mark_eV": -3.1}, "Br 4p": {"electrons_per_atom": 5.2, "centre_eV": -2.08, "lower_mark_eV": -5.1, "upper_mark_eV": -1.1}, "Cl 3p": {"electrons_per_atom": 5.1, "centre_eV": -3.33, "lower_mark_eV": -6.7, "upper_mark_eV": -1.7}}, "shares_within_0.3_eV_of_the_valence_band_top_percent": {"C 2p": 85, "Cl 3p": 9, "Br 4p": 4, "the rest": 1}, "shares_within_0.3_eV_of_the_conduction_band_bottom_percent": {"C 2p": 85, "Br 4p": 7, "Cl 3p": 1, "H 1s": 1, "the rest": 6}, "shares_of_the_highest_filled_state_percent": {"C 2p": 84, "Cl 3p": 10, "Br 4p": 4, "the rest": 1}, "shares_of_the_lowest_empty_state_percent": {"C 2p": 83, "Br 4p": 8, "Cl 3p": 1, "H 1s": 1, "the rest": 7}}, "structure": {"cell": {"a": 24.891, "b": 6.647, "c": 10.214, "beta": 111.73}, "sites": [["C", "4c", 0.0276, 0, 0.22], ["C", "4c", 0.0426, 0.9341, 0.3599], ["C", "4c", 0.049, 0.179, 0.1926], ["C", "4c", 0.0777, 0.3756, 0.7495], ["C", "4c", 0.0794, 0.046, 0.4695], ["C", "4c", 0.0856, 0.3002, 0.3031], ["C", "4c", 0.1022, 0.2312, 0.4455], ["C", "4c", 0.1086, 0.4862, 0.2804], ["C", "4c", 0.1329, 0.2632, 0.7912], ["C", "4c", 0.1422, 0.3446, 0.5581], ["C", "4c", 0.1451, 0.5973, 0.3895], ["C", "4c", 0.1543, 0.1642, 0.921], ["C", "4c", 0.1646, 0.2567, 0.7023], ["C", "4c", 0.1624, 0.5265, 0.5295], ["C", "4c", 0.2066, 0.0613, 0.9635], ["C", "4c", 0.2026, 0.6529, 0.6428], ["C", "4c", 0.2178, 0.1578, 0.748], ["C", "4c", 0.2389, 0.061, 0.878], ["H", "4c", -0.0006, 0.9085, 0.1342], ["H", "4c", 0.0256, 0.7931, 0.3811], ["H", "4c", 0.0384, 0.2306, 0.0855], ["H", "4c", 0.0524, 0.3374, 0.8127], ["H", "4c", 0.0515, 0.3667, 0.6377], ["H", "4c", 0.0915, 0.9912, 0.5765], ["H", "4c", 0.1298, 0.1684, 0.9894], ["H", "4c", 0.1619, 0.7393, 0.369], ["H", "4c", 0.1948, 0.8126, 0.6216], ["H", "4c", 0.2036, 0.6169, 0.7472], ["H", "4c", 0.2217, 0.9812, 0.063], ["H", "4c", 0.2198, 0.4836, 0.089], ["H", "4c", 0.2422, 0.1543, 0.6793], ["Br", "4c", 0.0934, 0.6703, 0.7838], ["Br", "4c", 0.2162, 0.1175, 0.3441], ["Cl", "4c", 0.0922, 0.5741, 0.1099]], "relaxed_in": "r²SCAN+rVV10", "starting_structure": "a measured one from the Crystallography Open Database"}, "ground_state": {"method": "r²SCAN+rVV10", "program": "our DFT code", "energy_above_hull_meV_per_atom": 148, "magnetic_order": "none"}, "notes_on_the_results": {"notes": ["Part of C 2p lies far down, among the s bands, which pull its lower mark down to −11.8 eV, and can pull its centre too, which comes out at −5.40 eV, so neither is given as a value.", "The remaining notes are on the crystal's structure and ground state.", "Its volume ends 6% smaller than in the measured structure from which it began. The calculation leaves out thermal and zero-point expansion."]}, "run_times": {"this_property": ["Our DFT code, r²SCAN+rVV10 single point with density of states (68 atoms, 48 k-points, 486-point k-mesh for the density of states): 5.3 min on 16 vCPUs (AMD EPYC)."]}}